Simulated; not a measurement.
{"formula": "Ir2S3", "space_group": "Pbcn", "property": "Seebeck coefficient against doping and temperature", "of": {"carriers": "holes"}, "method": {"name": "Boltzmann equation at a constant relaxation time, on r²SCAN's bands with spin–orbit coupling", "program": "The DFT code and BoltzTraP2 26.3.1", "known_error": "In our only tests with gaps over 1 eV in r²SCAN, on three oxides and TiCoSb, whose gaps reach 2.2 eV, it fell short of all 14 measured coefficients, typically by a third. Our checks add no k-points between the lines that a note describes, so a value can occasionally be off by several times what they show, above all where many bands cross near an edge, as in a supercell."}, "notes": ["Each mass is that of one parabolic band with as many holes and the same conductivity or Seebeck coefficient. Those are of the holes alone, and count the undoped crystal's own among them.", "The values without an axis are for grains of all orientations side by side.", "While one sign of carrier conducts, the coefficient depends on how the relaxation time changes with energy, and not on its length. The second set of values has scattering in proportion to the density of states, which in doped crystals missed measurements by more, nearly always falling short, and sometimes had the wrong sign.", "Doping only moves the Fermi level in the static crystal's bands, which is crude at 10²¹ per cm³. Phonon drag and polarons are left out, and whether the crystal can be so doped or so heated isn't calculated."], "caution": "Some of these results are doubtful; see the notes after them.", "structure": {"cell": {"a": 8.502, "b": 6.027, "c": 6.167}, "sites": [["Ir", "8d", 0.1078, 0.2493, 0.0297], ["S", "4c", 0, 0.5452, 0.25], ["S", "8d", 0.1502, 0.1093, 0.391]], "relaxed_in": "r²SCAN", "starting_structure": "a calculated one from the Materials Project"}, "values": {"net_doping_per_cm3": [1e+18, 1e+19, 1e+20, 1e+21], "seebeck_coefficient_microvolt_per_K": {"300 K": [484, 290, 125, 72], "600 K": [613, 416, 236, 118], "900 K": [454, 496, 310, 152]}, "seebeck_coefficient_with_scattering_by_density_of_states_microvolt_per_K": {"300 K": [425, 231, 67, 5], "600 K": [519, 322, 137, 25], "900 K": [528, 389, 199, 56]}, "seebeck_coefficient_by_axis_microvolt_per_K": {"a": {"300 K": [492, 297, 132, 59], "600 K": [614, 417, 234, 105], "900 K": [445, 491, 305, 146]}, "b": {"300 K": [487, 293, 131, 67], "600 K": [619, 423, 242, 108], "900 K": [406, 493, 307, 140]}, "c": {"300 K": [481, 286, 120, 79], "600 K": [610, 414, 234, 126], "900 K": [478, 499, 314, 159]}}, "conductivity_over_relaxation_time_1e18_per_ohm_m_s": {"300 K": [0.032, 0.31, 2.8, 20], "600 K": [0.025, 0.25, 2.4, 18], "900 K": [0.032, 0.21, 2.0, 16]}, "conductivity_over_relaxation_time_by_axis_1e18_per_ohm_m_s": {"a": {"300 K": [0.018, 0.18, 1.7, 12], "600 K": [0.015, 0.15, 1.4, 10], "900 K": [0.019, 0.12, 1.2, 9.2]}, "b": {"300 K": [0.021, 0.21, 1.9, 16], "600 K": [0.018, 0.18, 1.7, 14], "900 K": [0.024, 0.15, 1.4, 12]}, "c": {"300 K": [0.056, 0.55, 4.8, 31], "600 K": [0.043, 0.43, 4.0, 31], "900 K": [0.053, 0.35, 3.4, 28]}}, "undoped_seebeck_coefficient_microvolt_per_K": {"600 K": 139, "900 K": 110}, "undoped_seebeck_coefficient_with_scattering_by_density_of_states_microvolt_per_K": {"600 K": 755, "900 K": 489}, "undoped_seebeck_coefficient_by_axis_microvolt_per_K": {"a": {"600 K": 93, "900 K": 100}, "b": {"600 K": 53, "900 K": 21}, "c": {"600 K": 197, "900 K": 157}}, "undoped_conductivity_over_relaxation_time_1e18_per_ohm_m_s": {"600 K": 0.00043, "900 K": 0.023}, "undoped_conductivity_over_relaxation_time_by_axis_1e18_per_ohm_m_s": {"a": {"600 K": 0.00027, "900 K": 0.013}, "b": {"600 K": 0.00033, "900 K": 0.018}, "c": {"600 K": 0.0007, "900 K": 0.037}}, "undoped_carriers_of_each_sign_per_cm3": {"600 K": 1e+16, "900 K": 6.6e+17}, "fermi_level_below_the_valence_band_top_eV": {"300 K": [-0.08, -0.02, 0.07, 0.23], "600 K": [-0.23, -0.11, 0.02, 0.21], "900 K": [-0.39, -0.23, -0.05, 0.18]}, "conductivity_mass_in_electron_masses": {"300 K": [0.89, 0.9, 1.0, 1.4], "600 K": [1.1, 1.1, 1.2, 1.5], "900 K": [1.4, 1.4, 1.4, 1.7]}, "seebeck_mass_in_electron_masses": {"300 K": [0.93, 0.94, 1.0, 2.5], "600 K": [1.3, 1.3, 1.4, 2.2], "900 K": [1.6, 1.6, 1.7, 2.1]}, "highest_power_factor_over_relaxation_time_1e10_W_per_m_K2_s": {"300 K": 10, "600 K": 25, "900 K": 38}, "doping_at_that_power_factor_per_cm3": {"300 K": 1e+21, "600 K": 1e+21, "900 K": 1e+21}, "seebeck_coefficient_at_that_power_factor_microvolt_per_K": {"300 K": 72, "600 K": 118, "900 K": 152}, "with_a_coefficient_of_at_least_100_microvolt_per_K": {"highest_power_factor_over_relaxation_time_1e10_W_per_m_K2_s": {"300 K": 4.5}, "doping_at_that_power_factor_per_cm3": {"300 K": 2e+20}, "seebeck_coefficient_at_that_power_factor_microvolt_per_K": {"300 K": 100}}, "gap_of_these_bands_eV": 1.04}, "ground_state": {"method": "r²SCAN", "program": "dft", "energy_above_hull_meV_per_atom": 0, "magnetic_order": "none"}, "notes_on_the_results": {"notes": ["The undoped crystal's own electrons and holes change the coefficient by 10 μV/K or more up to 10¹⁸ per cm³ at 900 K, and the second set's often at heavier doping and lower temperature too. Those values hang on the gap, and on giving electrons and holes the same relaxation time. r²SCAN usually makes a gap too narrow.", "The bands have a gap of 1.04 eV, against a gap of 1.08 eV without spin–orbit coupling.", "Within 0.3 eV of their top, the valence bands have maxima at Γ (one valley).", "The sums count the calculated bands' states within 1.2 eV of the band edges, with BoltzTraP2's limit on the Fermi function's argument (fd._FD_XMAX) set to 60. For the second set, our script finds the mean squared velocity at each energy in bins of 0.005 meV, on up to eight randomly shifted k-meshes.", "BoltzTraP2 interpolated the bands from 562 k-points that symmetry leaves distinct, and misses further points near the edges by about 1 meV. The crystal's lattice planes lie up to 8.5 Å apart, so each k-point near a band edge was put on a line of 12 across the zone, at right angles to those planes. As a check, the sums were repeated with lines of half as many, and with a Fourier series that is smoother from one line to the next, each time with other random shifts. That changes the given tables of Seebeck coefficients and conductivities by 3% or less, with a coefficient's size taken as at least 86 μV/K and at most 500.", "The undoped values hang on the gap, and the coefficient above all on the assumption that electrons and holes have the same relaxation time. At 600 K they hold only for a perfect crystal, since a real one's defects can outnumber so few carriers. At 300 K so few carriers cross the gap that they aren't given.", "The highest power factor is sought among the dopings of 10¹⁷ to 10²¹ per cm³ that give the coefficient the carriers' own sign, and leave the Fermi level within 0.5 eV of the gap. At 300, 600 and 900 K it is still rising at one of those limits. At 300 K its coefficient is under 100 μV/K in size, so the carriers' own conduction of heat would leave a poor thermoelectric.", "The remaining notes are on the crystal's structure and ground state.", "At its size, the gap in r²SCAN is typically 20 to 40% too narrow, by our tests, and can be under half the real one."]}, "run_times": {"this_property": ["r²SCAN+SOC single point with band energies, 5 runs (20 atoms, 36 k-points): from 37 s (bands at 32 k-points) to 3.9 min (bands at 164 k-points) on 16 vCPUs, summing to 8.6 min.", "BoltzTraP2, band interpolation and Boltzmann transport, 3 runs (20 atoms, 16 bands): from 12 s (436 irreducible k-points) to 15 s (562 irreducible k-points) on 4 vCPUs (Intel Xeon), summing to 40 s.", "BoltzTraP2, band interpolation and search for valleys (20 atoms, 16 bands, 239 irreducible k-points): 2 s on 4 vCPUs (AMD EPYC).", "Together these used 2.3 vCPU-hours."]}}